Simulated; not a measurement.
{"formula": "C17H17N3O2S", "space_group": "P2_1", "property": "relaxed structure and formation energy", "method": {"name": "r²SCAN+rVV10", "program": "dft", "known_error": "On molecular and organic crystals with hydrogen in our tests, none with a Hubbard U, it put 14 formation energies 0.1 eV per atom below their measured enthalpies, and made volumes 5% too small, on average. Its competing phases and elements may have used any of our builds. Put on one zero, their energies agreed within 0.13 meV per atom in nine of ten, but about one magnetic run in fifty ended in another state."}, "notes": ["The hull is built from a list of measured and predicted phases of these elements, in the same method. Most of those were relaxed by a learned potential and then loosely by DFT, which in a few left the potential's cell as it was.", "The formation energy leaves out zero-point energy, which matters with so much hydrogen.", "The cohesive energy is relative to free atoms, and not to free molecules.", "An organic compound can lie far above the hull and still keep, since its bonds change only over high barriers.", "The groups are judged by their atoms' distances, and leave out bonds to metals.", "A label such as C1 counts that element's sites, in the structure's order.", "The formation energy is relative to graphite, H₂ molecules, O₂ molecules, N₂ molecules and orthorhombic S₈.", "Our list of phases has no other structure of this formula, so none was compared.", "In a crystal of molecules, the gap in r²SCAN+rVV10 was typically 35 to 45% narrower than by G₀W₀ in our tests."], "values": {"formation_energy_eV_per_atom": -0.036, "energy_above_hull_meV_per_atom": 281, "cohesive_energy_eV_per_atom": 4.88, "band_gap_eV": 3.72, "gap_is_direct": true, "least_direct_gap_eV": 3.72, "density_g_per_cm3": 1.34, "volume_Å3_per_atom": 10.16, "magnetic_order": "none", "covalent_groups_of_non_metals_per_formula_unit": {"C17H17N3O2S": 1}, "dimensions_of_bonding": 0, "is_polar": true, "nearest_neighbours_Å": {"C–H": 1.08, "N–N": 1.14, "C–C": 1.33, "O–S": 1.45}, "neighbours": {"C1, C2, C3, C4, C6, C7, C8, C9, C10, C12 and C16": "1 H at 1.08 to 1.09 Å and 2 C at 1.33 to 1.49 Å (C–C–C 119 to 124°)", "C5": "3 C (2 at 1.40 and 1 at 1.50 Å)", "C11": "2 C at 1.39 Å (122° apart) and 1 S at 1.76 Å", "C13 and C14": "2 H at 1.09 to 1.10 Å (107° apart) and 2 C at 1.50 to 1.53 Å (C–C–C 110 to 114°)", "C15": "1 H at 1.08 Å, 1 C at 1.33 Å and 1 S at 1.74 Å (C–C–S 121°)", "C17": "1 H at 1.10 Å, 1 N at 1.48 Å and 2 C at 1.49 and 1.53 Å", "H1, H2, H3, H4, H5, H6, H7, H8, H9, H10, H11, H12, H13, H14, H15, H16 and H17": "1 C at 1.08 to 1.10 Å", "O1 and O2": "1 S at 1.45 Å", "N1": "1 N at 1.14 Å", "N2": "1 N at 1.22 Å and 1 C at 1.48 Å (N–N–C 118°)", "N3": "2 N at 1.14 and 1.22 Å (173° apart)", "S": "2 O at 1.45 Å (119° apart) and 2 C at 1.74 and 1.76 Å"}, "lowest_mixture_of_other_formulas": [{"formula": "C", "share_of_atoms": 0.412}, {"formula": "(NH4)2S", "space_group": "Fm-3m", "share_of_atoms": 0.275, "formation_energy_eV_per_atom": -0.377, "structure_is_from": "OQMD"}, {"formula": "NH3·H2O", "space_group": "Pbca", "share_of_atoms": 0.175, "formation_energy_eV_per_atom": -0.675}, {"formula": "H2O", "space_group": "R-3", "share_of_atoms": 0.075, "formation_energy_eV_per_atom": -1.067, "structure_is_from": "the Materials Project"}, {"formula": "CH4", "space_group": "I-43m", "share_of_atoms": 0.062, "formation_energy_eV_per_atom": -0.258, "structure_is_from": "the Materials Project"}], "energy_above_that_mixture_meV_per_atom": 281}, "structure": {"cell": {"a": 9.785, "b": 7.783, "c": 11.541, "beta": 112.37}, "sites": [["C", "2a", 0.0176, 0, 0.4753], ["C", "2a", 0.0143, 0.3623, 0.2332], ["C", "2a", 0.0237, 0.9757, 0.9706], ["C", "2a", 0.0665, 0.85, 0.3117], ["C", "2a", 0.071, 0.4432, 0.1531], ["C", "2a", 0.0838, 0.3228, 0.7528], ["C", "2a", 0.117, 0.9383, 0.4252], ["C", "2a", 0.1337, 0.815, 0.8087], ["C", "2a", 0.1331, 0.4749, 0.5885], ["C", "2a", 0.1714, 0.9262, 0.0131], ["C", "2a", 0.1819, 0.3872, 0.7023], ["C", "2a", 0.2267, 0.8455, 0.9324], ["C", "2a", 0.2325, 0.486, 0.1973], ["C", "2a", 0.3151, 0.3438, 0.1591], ["C", "2a", 0.4103, 0.1573, 0.7369], ["C", "2a", 0.4697, 0.0326, 0.8195], ["C", "2a", 0.4836, 0.3638, 0.2133], ["H", "2a", 0.0186, 0.5406, 0.9665], ["H", "2a", 0.0573, 0.0682, 0.5639], ["H", "2a", 0.0869, 0.3365, 0.3295], ["H", "2a", 0.1244, 0.2535, 0.8409], ["H", "2a", 0.1442, 0.8025, 0.2729], ["H", "2a", 0.1761, 0.7548, 0.7444], ["H", "2a", 0.2127, 0.5251, 0.5526], ["H", "2a", 0.2343, 0.9583, 0.4751], ["H", "2a", 0.2448, 0.9511, 0.1092], ["H", "2a", 0.2478, 0.6078, 0.1564], ["H", "2a", 0.2789, 0.5019, 0.2993], ["H", "2a", 0.2783, 0.3386, 0.0573], ["H", "2a", 0.2888, 0.2188, 0.189], ["H", "2a", 0.3421, 0.8087, 0.9662], ["H", "2a", 0.3895, 0.1483, 0.6379], ["H", "2a", 0.471, 0.7614, 0.8266], ["H", "2a", 0.4907, 0.0513, 0.918], ["O", "2a", 0.401, 0.351, 0.9177], ["O", "2a", 0.4505, 0.4839, 0.7411], ["N", "2a", 0.4474, 0.1569, 0.4559], ["N", "2a", 0.4509, 0.8456, 0.6486], ["N", "2a", 0.4913, 0.2452, 0.3995], ["S", "2a", 0.3734, 0.3573, 0.7854]], "relaxed_in": "r²SCAN+rVV10", "before_relaxation": {"source": "a measured one from the Crystallography Open Database", "space_group": "P2_1", "cell": {"a": 9.916, "b": 7.887, "c": 11.642, "beta": 112.72}, "sites": [["C", "2a", 0.0132, 0, 0.4726], ["C", "2a", 0.0204, 0.3633, 0.2306], ["C", "2a", 0.0223, 0.9855, 0.9689], ["C", "2a", 0.059, 0.8504, 0.3106], ["C", "2a", 0.074, 0.4484, 0.1522], ["C", "2a", 0.0902, 0.3251, 0.7534], ["C", "2a", 0.1102, 0.938, 0.4228], ["C", "2a", 0.1259, 0.8164, 0.8105], ["C", "2a", 0.1361, 0.4769, 0.5906], ["C", "2a", 0.1683, 0.9365, 0.0104], ["C", "2a", 0.1857, 0.3894, 0.7031], ["C", "2a", 0.2203, 0.8521, 0.9314], ["C", "2a", 0.2341, 0.4926, 0.1964], ["C", "2a", 0.3176, 0.3527, 0.1599], ["C", "2a", 0.4126, 0.1652, 0.736], ["C", "2a", 0.4701, 0.0414, 0.8171], ["C", "2a", 0.4845, 0.3733, 0.2163], ["H", "2a", 0.012, 0.5446, 0.9765], ["H", "2a", 0.0492, 0.0583, 0.55], ["H", "2a", 0.0846, 0.337, 0.3134], ["H", "2a", 0.126, 0.2651, 0.8301], ["H", "2a", 0.1261, 0.8076, 0.2776], ["H", "2a", 0.1612, 0.7597, 0.7556], ["H", "2a", 0.2032, 0.5201, 0.5577], ["H", "2a", 0.2122, 0.9557, 0.4658], ["H", "2a", 0.2327, 0.9611, 0.0934], ["H", "2a", 0.2456, 0.6015, 0.1589], ["H", "2a", 0.2753, 0.5062, 0.2881], ["H", "2a", 0.2841, 0.3507, 0.068], ["H", "2a", 0.2924, 0.2419, 0.1863], ["H", "2a", 0.32, 0.8189, 0.96], ["H", "2a", 0.3915, 0.1467, 0.6501], ["H", "2a", 0.472, 0.782, 0.8182], ["H", "2a", 0.4833, 0.0602, 0.9013], ["O", "2a", 0.4044, 0.354, 0.9164], ["O", "2a", 0.4496, 0.4885, 0.7423], ["N", "2a", 0.4474, 0.1667, 0.4525], ["N", "2a", 0.4521, 0.8599, 0.646], ["N", "2a", 0.4915, 0.2561, 0.3998], ["S", "2a", 0.3754, 0.3619, 0.7854]]}}, "measured": ["Measured at 100 K: a = 9.916 Å, b = 7.887 Å, c = 11.642 Å and β = 112.72° (Doherty and Evans, The Journal of organic chemistry, 2016; COD 4031856). The relaxed volume is 3.2% smaller. In the measured cell, the relaxed fractional coordinates put every atom but H within 0.10 Å of its measured place, and every H within 0.24 Å. A measured place of H is often rough, above all where it was found with X-rays, which hardly see H and put it too near the atom that it is bonded to."], "notes_on_the_results": {"notes": ["DFT reaches this structure both by itself and after a learned potential has taken the relaxation's first steps. No distortion of lower symmetry was looked for, except any that an order of spins or orbitals brings, so the crystal may be unstable against one.", "The strongest bonds, judged by their lengths, form separate C₁₇H₁₇O₂N₃S groups, and the shortest contact between those is H–H at 2.25 Å. Between atoms other than H it is O–N at 2.79 Å.", "No moments survive from a start with parallel spins.", "The band gap is direct, at a point near k = (0.46, 0.39, 0.06). The valence bands are as high at the zone-boundary point k = (0.5, 0, 0), to within 0.01 eV. The conduction bands are as low at a point near k = (0.15, 0.32, 0.38), to within 0.01 eV. Here k is in the reciprocal axes of the conventional cell."]}, "run_times": {"relaxation_and_ground_state": ["The learned potential PET-MAD, first guess at the structure, which DFT may not use (80 atoms): 49 s on 4 vCPUs (AMD EPYC).", "r²SCAN+rVV10 single point, 2 runs (80 atoms, spin-polarised): 28 s (12 k-points) and 57 s (18 k-points) on 16 vCPUs (Intel Xeon).", "r²SCAN+rVV10 relaxation, 4 runs (80 atoms): from 21 s (8 k-points, 6 steps) to 96 s (12 k-points, 15 steps) on 16 vCPUs (Intel Xeon), summing to 4.3 min.", "r²SCAN+rVV10 single point with band energies, 2 runs (80 atoms, 18 k-points): 2.0 min (bands at 61 k-points) and 2.2 min (bands at 60 k-points) on 16 vCPUs (Intel Xeon).", "Together these used 2.7 vCPU-hours."]}}